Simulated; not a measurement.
{"film": "amorphous In–Ga–Zn oxide (In:Ga:Zn = 1:1:4)", "defect": "one added H", "method": "Plane-wave PAW DFT in VASP 6.6.1, with the potentials In_d, Ga_d_GW, Zn, O and H, at 450 eV, in a periodic amorphous cell of about 72 metal atoms, made self-consistent at the one k-point (¼, ¼, ¼). Each run begins with a rough one in PBEsol, which in a charged cell gives a BRMIX warning, as it starts from neutral atoms. Every run is a single point at a structure that r²SCAN relaxed in our DFT code, in a cell that a learned potential had quenched. A defect's structure is a minimum from a search about one site. It needn't be the lowest there, nor its charge the stable one. The cell has one defect for about 100 O, and a uniform background cancels any charge. Its O are matched to the perfect film's by the least movement, which also names any vacant site, and a distance from the defect is from the nearest of that site and its H. r²SCAN and LAK are meta-GGAs, and HSE06 is a screened hybrid. A quadrupole coupling, as NMR sees it, is C_Q = eQV_zz/h, where V_zz is the largest principal value in size of the electric field gradient at the nucleus, with the atoms at rest and no spin. η is that tensor's asymmetry, from 0 to 1, and near 1 the sign of C_Q means little. Q is 2.85783 for ²H, −25.58 for ¹⁷O, 772 for ¹¹⁵In, 107 for ⁷¹Ga and 122 for ⁶⁷Zn, in mb (Pyykkö, Mol. Phys. 116, 1328, 2018), the last good to 8%. The cores are frozen, so their polarisation is left out. The atoms described are any H, any hydroxyl's O, the nearest metal to any H on metal and, where electrons are trapped, the nearby metal or pair of metals whose spheres gain most s electrons in r²SCAN. Beside an H, those must also match the metals that hold the electrons in our DFT code. If that leaves no O or no metal, the most changed one is added, which is that within 4 Å whose 1s level the defect moves most, up or down. In, Ga and Zn count as bonded to O within 2.65, 2.35 and 2.5 Å, and to H within 2.45, 2.2 and 2.25, and H to O within 1.3.", "film's_making": "The film is modelled by 6 cubic, periodic and stoichiometric cells of 156 atoms, with no surface and no hydrogen of their own. A learned potential cooled each from a melt, at 10 K/ps from 1,900 to 700 K, at no pressure. 2 more of this film's cells were dropped for beginning to crystallise. r²SCAN relaxed the cells to zero pressure, though a cube keeps a shear stress of about 1 GPa, and aged them: it put a vacancy (neutral, and +2) or a proton at each O, or a hydride beside each metal atom, relaxed, undid that and relaxed again, and kept any form that was over 0.04 eV lower with no O–O or metal–metal bond. A wider search can still find lower ones. A sputtered or ALD film isn't made so, and its structure may differ.", "known_errors": "Against PySCF's r²SCAN with all electrons in 11 small molecules, the gradients at In, Ga and Zn were on average 10 to 12% too small with the usual potentials, and 2 to 4% with semicore ones, which free the next s and p shells. With either they were about 4% too small at O, and 3% too large at H. In four cells of amorphous InGaZnO₄, semicore potentials raised In's by 10%, Ga's by 9% and Zn's by 4%. No value here is corrected for that. In five defects' cells with the usual potentials, a cutoff of 600 eV or four k-points moved an element's in r²SCAN by under 1% on average. No larger cell was tried, and no second code has repeated a film.", "lab_check": "Against seven measured couplings of Zn, Ga and O in crystalline oxides and hydroxides, r²SCAN's median miss was 20%, which misses our bar of 15%, LAK's 20% and HSE06's 18%. r²SCAN's were 20 to 26% too small at three Ga, 43% at the one Zn, and up to 17% too large at three O. With semicore potentials, which we tried afterwards, its median miss was 18%. We found none at In or H, or in a film.", "series": "Quadrupole couplings: added H atoms in amorphous In–Ga–Zn oxide (In:Ga:Zn = 1:1:4)", "cell": {"name": "cell 5, site 97", "atoms_with_no_defect": "In12 Ga12 Zn48 O84", "side_Å": 12.55, "film's_density_g/cm³": 5.7}, "charge": "−1", "hydrogen_is": "a hydroxyl", "atoms_within_4_Å_of_the_defect_or_described_below,_by_their_numbers_in_this_cell,_xyz_in_Å": "H 156: 0.00 0.00 0.00; O 122: -0.99 0.03 0.14; O 131: 1.60 -0.11 0.08; Zn 48: -1.04 -0.87 1.91; O 146: 0.13 2.45 -0.84; Zn 34: -1.79 1.82 -0.74; Zn 38: -2.29 -1.22 -0.75; Ga 17: 2.07 -1.55 -0.96; In 5: 2.13 1.75 -0.71; Zn 56: 2.18 -0.54 1.91; O 74: 1.35 -1.15 -2.60; O 137: 0.62 -0.83 3.00; O 97: 1.29 -3.02 -0.24; Zn 58: -0.54 -0.87 -3.18; O 145: -1.41 -2.25 -2.12; Zn 24: 0.11 3.34 0.97; O 127: -3.35 0.42 -0.95; O 81: -1.99 2.97 0.91; Zn 62: 0.17 2.41 -2.82; O 113: 0.73 2.51 2.65; Zn 41: -0.38 -3.59 -0.96; O 129: -1.72 0.52 3.33; Zn 27: 0.27 0.96 3.75; O 154: -0.74 1.03 -3.73; In 2: -2.43 -3.09 1.70", "about_this_form": ["Its H is bonded as at charge +1, and metals nearby trap the two further electrons. Except in Ga-rich films with no In, such forms nearly always lie over their site's form at +1 in HSE06, even with the Fermi level at the conduction edge.", "The film doesn't go back once this defect is undone, so its changes include a lasting rearrangement."], "nuclei": [{"nucleus": "²H of atom 156", "is": "a hydroxyl's H", "neighbours_(and_how_many_O_each_metal_has)": "nearest O at 1.002 and 1.60 Å; its O has Zn at 1.98 Å (3 O), Zn at 2.01 Å (4 O), Zn at 2.15 Å (5 O)", "C_Q_MHz": {"r²SCAN": 0.187, "LAK": 0.185, "HSE06": 0.188}, "η": {"r²SCAN": 0.03, "LAK": 0.04, "HSE06": 0.03}}, {"nucleus": "¹⁷O of atom 122", "is": "a hydroxyl's O", "neighbours_(and_how_many_O_each_metal_has)": "Zn at 1.98 Å (3 O), Zn at 2.01 Å (4 O), Zn at 2.15 Å (5 O); H at 1.002 Å", "from_the_defect_Å": 1.0, "in_the_perfect_film": "Zn at 1.93 Å (4 O), Zn at 1.97 Å (4 O), Zn at 2.01 Å (5 O), Zn at 2.01 Å (4 O)", "moved_from_there_Å": 0.88, "in_the_perfect_film_in_r²SCAN": {"C_Q_MHz": 2.82, "η": 0.36}, "C_Q_MHz": {"r²SCAN": -3.67, "LAK": -3.94, "HSE06": -3.8}, "η": {"r²SCAN": 0.64, "LAK": 0.53, "HSE06": 0.64}}, {"nucleus": "¹¹⁵In of atom 2", "is": "a metal with a share of the trapped electrons", "neighbours": "O at 2.14, 2.22, 2.23 and 2.26 Å; nearest metal Zn at 2.63 Å", "from_the_defect_Å": 4.28, "in_the_perfect_film": "O at 2.06, 2.08, 2.15, 2.15 and 2.24 Å; nearest metal Zn at 3.00 Å", "moved_from_there_Å": 0.49, "s_electrons_gained_in_r²SCAN": 0.13, "in_the_perfect_film_in_r²SCAN": {"C_Q_MHz": -194, "η": 0.84}, "C_Q_MHz": {"r²SCAN": -259, "LAK": -273, "HSE06": -280}, "η": {"r²SCAN": 0.46, "LAK": 0.43, "HSE06": 0.44}}, {"nucleus": "⁶⁷Zn of atom 48", "is": "a metal with a share of the trapped electrons", "neighbours": "O at 1.99, 1.99 and 2.10 Å; nearest metal In at 2.63 Å", "from_the_defect_Å": 2.35, "in_the_perfect_film": "O at 1.91, 1.97, 2.01 and 2.09 Å; nearest metal Zn at 2.77 Å", "moved_from_there_Å": 1.34, "s_electrons_gained_in_r²SCAN": 0.09, "in_the_perfect_film_in_r²SCAN": {"C_Q_MHz": 46.5, "η": 0.15}, "C_Q_MHz": {"r²SCAN": 18.3, "LAK": 19.1, "HSE06": 19.2}, "η": {"r²SCAN": 0.41, "LAK": 0.42, "HSE06": 0.43}}], "other_atoms_within_4_Å": {"columns": "the atom (and its neighbours), its distance from the defect in Å, C_Q in MHz in the perfect film in r²SCAN, the same here in r²SCAN, LAK and HSE06, and η here in r²SCAN", "rows": ["O 131 (InGaZn, was InGaZn2) 1.60 2.98 3.13 2.96 3.26 0.44", "O 146 (InZn3) 2.59 3.75 3.94 3.69 4.10 0.07", "Zn 34 (5 O, was 4 O) 2.66 -17.0 -9.6 -9.9 -9.9 0.97", "Zn 38 (4 O, was 5 O) 2.70 18.7 24.4 24.8 24.6 0.25", "Ga 17 (4 O) 2.76 7.9 -5.8 -5.8 -6.1 0.97", "In 5 (5 O) 2.85 -206 -207 -205 -222 0.71", "Zn 56 (4 O) 2.94 17.5 -12.8 -13.0 -13.4 0.71", "O 74 (Ga2Zn) 3.15 4.42 4.40 4.09 4.61 0.37", "O 137 (Zn4) 3.18 -2.28 -2.54 -2.36 -2.61 0.42", "O 97 (GaZn2) 3.30 4.74 4.48 4.21 4.68 0.28", "Zn 58 (4 O) 3.35 -15.3 25.7 26.2 26.0 0.68", "O 145 (Zn4) 3.40 1.71 1.99 1.88 2.05 0.51", "Zn 24 (5 O, was 4 O) 3.48 -15.4 -11.9 -12.2 -12.4 0.84", "O 127 (GaZn3, was InGaZn2) 3.51 1.61 -2.53 -2.45 -2.59 0.86", "O 81 (InZn3) 3.69 -2.05 -2.12 -1.98 -2.27 0.55", "Zn 62 (4 O) 3.72 -25.5 -23.6 -23.8 -24.6 0.52", "O 113 (InZn3) 3.73 -2.72 -2.92 -2.80 -2.96 0.21", "Zn 41 (4 O) 3.74 -10.2 -13.2 -13.3 -13.8 0.63", "O 129 (InGaZn2, was InGaZn) 3.79 4.90 -2.50 -2.39 -2.66 0.48", "Zn 27 (4 O) 3.88 -11.1 21.5 21.9 22.0 0.45", "O 154 (Zn4) 3.94 1.14 -1.07 -1.04 -1.10 0.53"]}, "run_times": ["r²SCAN ground state, with core levels and field gradients, in VASP, 2 runs (156 to 157 atoms): 485 to 602 s each on 16 vCPUs (AMD EPYC, Intel Xeon).", "LAK ground state, with core levels and field gradients, in VASP (157 atoms): 551 s on 16 vCPUs (Intel Xeon).", "HSE06 ground state, with core levels and field gradients, in VASP (157 atoms): 2,384 s on 16 vCPUs (Intel Xeon)."]}